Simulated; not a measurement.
{"formula": "KSrPrBr6", "space_group": "P-31c", "property": "effective masses", "method": {"name": "r²SCAN+rVV10 without spin–orbit coupling or phonons, as the bare bands' conductivity masses, averaged over each edge's carriers at 300 K", "program": "Our DFT code and BoltzTraP2 26.3.1"}, "notes": ["A carrier's mass is the harmonic mean over directions.", "The distance to the next band is the least at one k-point, among the states within 0.1 eV of the edge.", "Real 4f levels, which are left out, can lie within the gap, and then take the place of a band edge.", "The remaining notes are on the crystal's structure and ground state.", "Pr is calculated as trivalent, with its 4f electrons held in the core, so their moment and levels are left out. Its PAW file is pslibrary's, regenerated with an added f projector that was set by agreement with VASP.", "The gap in r²SCAN+rVV10 is usually too narrow, but the 4f levels that are left out, above all Pr's and Tb's, can really lie inside a wide gap, and make the real one narrower still."], "caution": "Some of these results are doubtful; see the notes after them.", "values": {"electron_mass_mₑ": 4.0, "electron_masses_by_direction_mₑ": {"in the ab plane": 3.0, "along c": 11}, "electron_density_of_states_mass_mₑ": 6.7, "effective_density_of_conduction_states_at_300_K_per_cm3": 4.4e+20, "conduction_bottom_at": "M", "distance_to_the_next_conduction_band_eV": 0.0, "hole_mass_mₑ": 2.8, "hole_masses_by_direction_mₑ": {"in the ab plane": 8.9, "along c": 1.2}, "hole_density_of_states_mass_mₑ": 4.0, "effective_density_of_valence_states_at_300_K_per_cm3": 2e+20, "valence_top_at": "Γ", "distance_to_the_next_valence_band_eV": 0.01}, "structure": {"cell": {"a": 7.719, "c": 13.364}, "sites": [["K", "2b", 0, 0, 0], ["Sr", "2c", "1/3", "2/3", 0.25], ["Pr", "2d", "2/3", "1/3", 0.25], ["Br", "12i", 0.0115, 0.3668, 0.6261]], "relaxed_in": "r²SCAN+rVV10", "starting_structure": "a calculated one from the Alexandria database"}, "ground_state": {"method": "r²SCAN+rVV10", "program": "our DFT code", "energy_above_hull_meV_per_atom": 69, "magnetic_order_without_4f_moments": "none"}, "notes_on_the_results": {"on_the_method": {"known_error": "We have no test on bands as narrow as its electrons', whose masses depend strongly on the functional, and whose real carriers often hop as small polarons."}}, "run_times": {"this_property": ["Our DFT code, r²SCAN+rVV10 single point with band energies, 5 runs (18 atoms, 18 k-points): from 9 s (bands at 12 k-points) to 27 s (bands at 96 k-points) on 16 vCPUs, summing to 97 s.", "Our DFT code, r²SCAN+rVV10 single point with band energies (18 atoms, 18 k-points, bands at 3 k-points): 22 s on 4 vCPUs (Intel Xeon).", "BoltzTraP2, band interpolation and Boltzmann transport (18 atoms, 16 bands, 325 irreducible k-points): 9 s on 4 vCPUs (Intel Xeon).", "Together these used 28 vCPU-minutes."]}}